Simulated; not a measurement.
{"material": "amorphous SiO₂/largely crystalline HfO₂ with an oxide layer of Po, at 10.9×10¹⁴ cations/cm²", "family": "thinner and thicker dipole layers between amorphous silica and largely crystalline hafnia", "design": {"dopant": "Po", "codopant": null, "share": 50, "cations": 12}, "added_cations_1e14_per_cm2": {"Po": 10.88}, "method": "Learned potentials made this structure. NEP89 quenched the two films, and PET-MAD relaxed them, and then, with every mass set to 25 u, melted the middle of the stack at 5000 K, held it at 3200 K for 4.5 ps, cooled it to 1400 K in 9 ps and then to 100 K, and relaxed it. r²SCAN at 500 eV (PAW, Γ point, dipole correction) then relaxed it for up to 12 steps, towards 0.12 eV/Å. Atoms tagged 0 stayed where the potentials put them, and those tagged 2 moved as one body. The undoped stacks' and crystalline oxides' values were calculated beforehand in the DFT code, with the same PAW files. A threshold shift is the vacuum step of a blank, which is the same stack with a layer of HfO₂, less this stack's. The blank's layer has as many cations as this one. What HSE06 adds to the blank is taken from a blank with eight. No cell was tested for whether bonds still join the silica to the hafnia.", "check_against_measurements": "At this dose the method failed its check. With La, Al and Y, mean shifts from the blank were 0.37 V off, where predicting no shift gives 0.29, though the three came out in the measured order. From the stack with no layer, which wasn't the check's zero, they were 0.20 V off. The measured values were interpolated or scaled from other doses, and the other elements and quantities are unchecked at this one. No measured shift was compared for Po.", "limits": "There is no silicon channel, gate metal or fixed charge, and the layer was put at the interface by hand. The potentials have no explicit long-range electrostatics. PET-MAD's energies favour large dipoles more than r²SCAN's do, so it probably exaggerates differences between layers. The slab's free faces can set its gap. The melt's height is fixed by an assumed volume for each oxide, which the added thickness mostly repeats.", "note": "This is one small glass. Its step scatters from glass to glass by 0.6 to 1.2 V, depending on the layer, so only the mean of many is a prediction. A state's shares are as the DFT code divides it among the atoms, and another division would give other shares.", "zero_of_the_shifts": "The blank only adds HfO₂ to HfO₂, which should shift nothing, yet its vacuum step lies 0.41 ± 0.05 V from that of the stack with no layer, for an unknown cause. So the zero of these shifts is unsure by about that much, and those from the blank were mostly more negative than the measured ones.", "threshold_shift_of_all_cells_V": {"mean": -0.994, "standard_error": 0.062, "cells": 125, "mean_from_the_stack_with_no_layer": -0.578}, "r2SCAN": {"vacuum_step_hafnia_less_silica_eV": -0.35, "slab_gap_eV": 2.147, "highest_filled_state_shares": {"O": 0.96, "Si": 0.0, "Hf": 0.04, "Po": 0.0}, "lowest_empty_state_shares": {"O": 0.47, "Si": 0.02, "Hf": 0.0, "Po": 0.5}, "threshold_shift_V": -1.632, "largest_force_left_eV_per_angstrom": 0.968, "dopants": {"Po": {"effective_coordination_number": 3.95, "oxygen_bond_angstrom": 2.107, "share_of_its_oxygens_on_Si": 0.34, "share_of_its_oxygens_on_Hf": 0.37}}, "Si_O_Si_bridges": 41, "oxygens_on_one_Si": 14, "O_O_bonds": 0}, "structure_from_the_learned_potentials": {"cell_angstrom": [10.5, 10.5, 31.0], "elements": "O O O O Si O Si O O O O O Si O O Si Si Si O Si Si O O O Si O Si O O Si O O O Si O O O O O Si Si O O Si O O O O O Si Si O O O O O O Si Si O Si O O O Si Si O O Si O O Si O O Hf Hf O O O O O O O O O Hf Hf O Hf O Hf Hf Hf Hf O O Hf O Hf O O O O O O O O Hf Hf O Hf Hf Hf O O O Hf O O O O O O Hf O Hf O O O O O O Hf Hf O O O Hf O O O O Hf Hf O O O O O Po Po O O O O Po O O Po O O O O O O O Po Po Po Po O O Po Po O Po O O Po O", "tags": "101100001101111010111001000011101101111100010001011101000000111001010010112112121122211212111222212212111212222211222221211211111212212111122212111111111111111111111111111111111111", "positions_angstrom": [[1.381, 7.866, 12.449], [8.443, 6.073, 7.708], [2.981, 4.025, 12.544], [4.939, 1.847, 15.151], [9.724, 2.888, 8.189], [2.887, 0.908, 7.894], [4.263, 3.494, 6.862], [10.034, 6.24, 5.698], [0.688, 9.207, 10.076], [4.177, 6.558, 19.872], [4.219, 4.968, 6.195], [8.794, 6.228, 10.378], [3.571, 1.792, 9.096], [5.1, 7.158, 10.217], [6.189, 5.852, 12.218], [7.697, 0.242, 5.719], [4.142, 9.744, 12.408], [8.454, 5.959, 6.075], [7.04, 1.816, 10.654], [1.879, 4.486, 18.137], [5.741, 7.33, 11.704], [3.634, 6.554, 8.056], [2.22, 6.694, 5.892], [0.776, 5.694, 18.238], [1.938, 1.7, 6.807], [7.77, 4.581, 5.484], [6.352, 8.117, 5.978], [4.83, 7.526, 5.834], [5.269, 3.533, 11.131], [6.051, 0.57, 10.438], [5.414, 0.094, 11.856], [3.028, 2.708, 6.106], [8.915, 8.791, 8.818], [8.631, 5.271, 9.108], [8.655, 2.882, 7.002], [9.465, 1.978, 9.537], [2.49, 7.458, 10.127], [4.194, 0.419, 20.353], [2.916, 2.4, 10.501], [1.162, 2.605, 15.679], [7.491, 9.409, 8.362], [9.236, 10.458, 5.275], [0.541, 7.594, 7.793], [1.817, 8.555, 11.062], [6.641, 9.567, 5.246], [3.904, 3.24, 8.454], [10.012, 4.357, 8.824], [6.79, 9.85, 9.732], [6.643, 8.289, 7.561], [3.702, 6.556, 9.644], [6.86, 3.423, 10.796], [10.425, 8.978, 18.57], [7.672, 0.173, 7.353], [4.666, 8.198, 12.607], [0.144, 10.117, 7.56], [0.609, 8.67, 5.392], [5.844, 3.1, 6.69], [0.024, 8.908, 8.641], [0.727, 7.261, 6.192], [7.322, 1.73, 5.167], [3.674, 3.784, 11.103], [2.309, 1.495, 15.374], [3.38, 5.097, 10.232], [1.306, 0.767, 5.635], [0.179, 10.134, 5.93], [3.756, 0.751, 15.174], [0.671, 2.4, 7.608], [7.363, 4.234, 9.449], [3.73, 6.478, 6.459], [7.495, 7.1, 5.433], [4.857, 0.941, 9.441], [7.357, 3.101, 6.073], [4.443, 1.958, 22.242], [0.837, 7.399, 15.17], [7.362, 7.14, 25.405], [3.132, 3.688, 21.693], [9.578, 7.1, 20.34], [8.51, 1.891, 25.833], [4.451, 3.598, 20.214], [8.836, 3.642, 24.02], [9.827, 3.639, 20.299], [1.962, 5.352, 21.871], [3.259, 5.387, 25.83], [0.862, 3.638, 23.827], [0.823, 8.89, 25.786], [2.967, 0.065, 21.882], [0.398, 1.806, 20.418], [8.511, 8.889, 25.833], [8.353, 3.597, 21.708], [6.11, 3.643, 23.82], [0.667, 7.609, 17.288], [5.676, 1.906, 20.539], [3.132, 7.183, 21.68], [7.362, 3.641, 25.406], [3.265, 8.894, 25.829], [6.069, 8.892, 25.774], [4.701, 8.893, 24.3], [3.274, 5.068, 17.553], [9.953, 8.891, 24.311], [3.264, 1.891, 25.829], [9.683, 5.383, 22.205], [3.581, 3.641, 24.012], [5.977, 5.197, 18.138], [7.216, 5.325, 21.858], [1.534, 3.391, 17.018], [3.586, 7.141, 24.02], [4.312, 8.851, 22.194], [4.701, 1.893, 24.3], [7.365, 0.139, 25.406], [0.82, 1.892, 25.788], [9.953, 1.892, 24.312], [2.115, 3.639, 25.41], [8.216, 0.199, 21.799], [1.595, 7.238, 20.277], [8.834, 7.144, 24.015], [6.065, 5.392, 25.777], [2.115, 7.141, 25.411], [6.112, 7.139, 23.818], [0.864, 7.144, 23.826], [2.59, 8.041, 17.777], [3.585, 0.144, 24.013], [4.49, 5.431, 22.128], [9.119, 9.781, 15.112], [2.12, 0.14, 25.412], [1.892, 8.83, 22.101], [8.212, 7.089, 21.781], [5.025, 1.524, 18.279], [1.951, 2.041, 21.712], [6.993, 3.502, 20.128], [0.817, 5.395, 25.778], [6.369, 4.128, 15.056], [8.507, 5.394, 25.83], [4.698, 5.39, 24.302], [5.82, 5.198, 20.319], [6.069, 1.894, 25.773], [7.176, 1.908, 22.031], [6.89, 6.965, 20.021], [0.435, 5.497, 20.521], [9.58, 0.178, 20.344], [8.838, 0.141, 24.02], [0.863, 0.14, 23.831], [6.112, 0.14, 23.82], [0.389, 8.878, 20.65], [9.949, 5.394, 24.306], [8.927, 4.811, 14.673], [4.049, 10.148, 16.306], [9.407, 8.492, 12.951], [0.106, 4.828, 12.134], [9.712, 1.504, 12.61], [9.838, 0.249, 17.365], [7.011, 8.9, 19.224], [0.527, 1.461, 18.394], [9.59, 8.892, 22.257], [7.932, 3.858, 11.97], [9.241, 7.066, 17.026], [8.305, 5.968, 12.424], [10.181, 1.913, 15.764], [2.895, 9.758, 11.371], [5.489, 3.165, 16.763], [7.273, 8.902, 21.399], [9.684, 1.877, 22.193], [6.579, 7.897, 17.125], [1.624, 0.005, 20.308], [7.178, 8.088, 11.834], [3.652, 10.409, 13.777], [1.1, 3.668, 14.456], [7.551, 6.293, 16.398], [4.31, 6.89, 17.853], [0.018, 2.612, 11.271], [1.573, 5.33, 13.398], [7.462, 2.494, 16.719], [6.964, 0.422, 20.028], [0.508, 9.17, 14.213], [3.592, 0.001, 18.353], [0.81, 9.688, 16.391], [8.104, 2.998, 14.747], [1.828, 3.898, 19.674], [7.399, 7.269, 14.473], [7.666, 9.157, 13.759], [4.958, 8.966, 18.819]]}, "structure_after_r2SCAN": {"cell_angstrom": [10.5, 10.5, 31.0], "elements": "O O O O Si O Si O O O O O Si O O Si Si Si O Si Si O O O Si O Si O O Si O O O Si O O O O O Si Si O O Si O O O O O Si Si O O O O O O Si Si O Si O O O Si Si O O Si O O Si O O Hf Hf O O O O O O O O O Hf Hf O Hf O Hf Hf Hf Hf O O Hf O Hf O O O O O O O O Hf Hf O Hf Hf Hf O O O Hf O O O O O O Hf O Hf O O O O O O Hf Hf O O O Hf O O O O Hf Hf O O O O O Po Po O O O O Po O O Po O O O O O O O Po Po Po Po O O Po Po O Po O O Po O", "tags": "101100001101111010111001000011101101111100010001011101000000111001010010112112121122211212111222212212111212222211222221211211111212212111122212111111111111111111111111111111111111", "positions_angstrom": [[1.422, 7.977, 12.466], [8.443, 6.073, 7.708], [3.107, 4.157, 12.586], [5.206, 1.835, 15.022], [9.724, 2.888, 8.189], [2.887, 0.908, 7.894], [4.263, 3.494, 6.862], [10.034, 6.24, 5.698], [0.729, 9.227, 10.055], [4.475, 6.55, 19.769], [4.219, 4.968, 6.195], [8.832, 6.25, 10.351], [3.537, 1.806, 9.116], [5.11, 7.055, 10.221], [6.302, 5.76, 12.197], [7.697, 0.242, 5.719], [4.213, 9.689, 12.397], [8.454, 5.959, 6.075], [6.987, 1.816, 10.518], [2.022, 4.45, 17.862], [5.784, 7.223, 11.685], [3.634, 6.554, 8.056], [2.22, 6.694, 5.892], [0.99, 5.704, 18.086], [1.938, 1.7, 6.807], [7.77, 4.581, 5.484], [6.352, 8.117, 5.978], [4.83, 7.526, 5.834], [5.283, 3.561, 11.104], [6.024, 0.542, 10.411], [5.489, 0.057, 11.867], [3.028, 2.708, 6.106], [8.916, 8.802, 8.836], [8.649, 5.284, 9.097], [8.655, 2.882, 7.002], [9.409, 1.929, 9.483], [2.505, 7.455, 10.145], [4.553, 0.426, 20.221], [2.91, 2.425, 10.523], [1.28, 2.433, 15.523], [7.491, 9.409, 8.362], [9.236, 10.458, 5.275], [0.541, 7.594, 7.793], [1.86, 8.586, 11.054], [6.641, 9.567, 5.246], [3.904, 3.24, 8.454], [10.012, 4.357, 8.824], [6.752, 9.81, 9.72], [6.643, 8.289, 7.561], [3.682, 6.524, 9.644], [6.847, 3.421, 10.709], [10.772, 9.003, 18.508], [7.672, 0.173, 7.353], [4.746, 8.14, 12.592], [0.144, 10.117, 7.56], [0.609, 8.67, 5.392], [5.844, 3.1, 6.69], [0.024, 8.908, 8.641], [0.727, 7.261, 6.192], [7.322, 1.73, 5.167], [3.673, 3.797, 11.113], [2.599, 1.497, 15.473], [3.335, 5.064, 10.194], [1.306, 0.767, 5.635], [0.179, 10.134, 5.93], [4.028, 0.749, 15.132], [0.671, 2.4, 7.608], [7.341, 4.276, 9.396], [3.73, 6.478, 6.459], [7.495, 7.1, 5.433], [4.774, 0.887, 9.483], [7.357, 3.101, 6.073], [4.846, 1.926, 22.123], [0.79, 7.365, 15.099], [7.792, 7.144, 25.272], [3.546, 3.666, 21.728], [9.918, 7.105, 20.226], [8.94, 1.894, 25.7], [4.751, 3.604, 20.145], [9.266, 3.645, 23.887], [10.112, 3.658, 20.164], [2.324, 5.264, 21.619], [3.689, 5.39, 25.698], [1.292, 3.641, 23.694], [1.253, 8.893, 25.653], [3.349, 0.05, 21.783], [0.814, 1.908, 20.255], [8.941, 8.892, 25.7], [8.704, 3.605, 21.619], [6.54, 3.646, 23.687], [0.808, 7.617, 17.2], [6.038, 1.917, 20.415], [3.453, 7.185, 21.597], [7.792, 3.644, 25.274], [3.695, 8.897, 25.696], [6.499, 8.895, 25.641], [5.131, 8.896, 24.167], [3.458, 5.014, 17.358], [10.383, 8.894, 24.178], [3.694, 1.894, 25.696], [10.06, 5.389, 22.065], [4.011, 3.644, 23.879], [6.22, 5.081, 17.935], [7.571, 5.336, 21.76], [1.522, 3.626, 16.556], [4.016, 7.144, 23.887], [4.676, 8.837, 22.026], [5.131, 1.896, 24.166], [7.795, 0.142, 25.273], [1.25, 1.895, 25.655], [10.383, 1.895, 24.179], [2.545, 3.642, 25.277], [8.631, 0.219, 21.636], [1.936, 7.243, 20.163], [9.264, 7.147, 23.882], [6.495, 5.395, 25.644], [2.545, 7.144, 25.278], [6.542, 7.142, 23.685], [1.294, 7.147, 23.693], [2.765, 7.982, 17.557], [4.015, 0.147, 23.88], [4.867, 5.448, 22.023], [9.086, 9.665, 15.156], [2.55, 0.143, 25.278], [2.248, 8.849, 21.978], [8.579, 7.084, 21.682], [5.292, 1.624, 18.176], [2.343, 2.064, 21.551], [7.307, 3.538, 20.033], [1.247, 5.398, 25.645], [6.538, 4.25, 14.986], [8.937, 5.397, 25.696], [5.128, 5.393, 24.169], [6.126, 5.209, 20.266], [6.499, 1.897, 25.64], [7.558, 1.895, 21.881], [7.197, 6.926, 19.866], [0.76, 5.481, 20.359], [9.935, 0.266, 20.116], [9.268, 0.144, 23.887], [1.293, 0.143, 23.698], [6.542, 0.143, 23.687], [0.761, 8.887, 20.543], [10.379, 5.397, 24.172], [9.215, 4.655, 14.561], [4.364, 10.168, 16.27], [9.403, 8.418, 12.924], [0.196, 4.908, 12.1], [9.303, 1.088, 12.533], [10.109, 0.266, 17.416], [7.223, 8.885, 19.134], [0.95, 1.47, 18.195], [9.947, 8.943, 22.106], [8.094, 3.713, 11.796], [9.306, 7.236, 17.19], [8.397, 6.121, 12.39], [10.361, 1.684, 15.684], [2.984, 9.757, 11.34], [5.633, 3.263, 16.75], [7.641, 8.901, 21.225], [10.089, 1.882, 22.035], [6.614, 7.729, 16.952], [2.001, 0.019, 20.171], [7.23, 7.981, 11.804], [3.743, 10.352, 13.776], [1.136, 3.143, 14.054], [7.782, 6.202, 16.455], [4.467, 6.909, 17.757], [-0.543, 2.529, 11.436], [1.495, 5.016, 13.52], [7.627, 2.631, 16.719], [7.298, 0.408, 19.845], [0.485, 9.153, 14.172], [3.863, 0.073, 18.277], [0.92, 9.658, 16.271], [8.123, 3.003, 14.715], [1.98, 3.721, 19.312], [7.581, 7.152, 14.437], [7.688, 9.08, 13.818], [5.161, 8.953, 18.69]]}, "run_times": ["melt and quench of 2 cells with the learned potential PET-MAD, 64 runs (180 atoms): 2,282 to 5,614 s each on 4 vCPUs (AMD EPYC, Intel Xeon).", "r²SCAN relaxation, 125 runs (180 atoms): 620 to 2,383 s each on 16 vCPUs (AMD EPYC, Intel Xeon).", "HSE06 single point, 4 runs (180 atoms): 995 to 1,113 s each on 16 vCPUs (AMD EPYC)."]}